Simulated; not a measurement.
{"subject": "Diffusion of one Mo adatom on Al(111) under 1.5% of biaxial compression", "series": ["Adatoms on Al(111) under 1.5% of biaxial compression, in which the adatom changes", "Mo adatoms on Al(111), under strain, in which the biaxial strain changes"], "substrate": "The cell has Al₆₄ and one adatom, in 11.11 × 11.11 Å at 60°, and is 22.4 Å high. It was cut from the fcc crystal (a = 3.990 Å in r²SCAN+rVV10), with close-packed rows along x, and its lowest 32 atoms are held. The clean slab was relaxed in each semilocal method, also from one random shake, which found nothing lower by over 0.02 eV. No other reconstruction was tried, whatever the real face does.", "method": {"r²SCAN+rVV10": "Plane-wave PAW in the DFT code, with a cutoff of 450 eV (the middle of a smooth one), 3 × 3 k-points centred on Γ, Gaussian smearing of 0.15 eV extrapolated to zero, and a dipole correction. Spin is collinear, with a free moment. Each site and saddle is converged to 0.03 eV/Å on DFT's own forces, and each saddle's DFT curvature along its path is negative or nearly zero, unless a doubt says otherwise. Forces had an SCF tolerance of 1e-6 eV an atom, which is looser than the default. Each energy had the default, and the program's search for lower electronic states.", "PBEsol": "Converged in the same way at its own lattice constant (+0.6%), with a cutoff of 420 eV. r²SCAN+rVV10's points didn't give its barriers, so it had a search of its own, from those paths.", "RPBE": "Converged in the same way at its own lattice constant (+1.9%), with a cutoff of 420 eV. r²SCAN+rVV10's points didn't give its barriers, so it had a search of its own, from those paths.", "search": "The learned potential PET-MAD-S v1.6.0 and then PET-OMat-S v1.0.0, corrected to this case's 41 r²SCAN+rVV10 points, proposed the structures. From 6 unlike places it found 2 sites and traced 3 paths between sites, and 1 exchange with one surface atom, of which DFT followed the lowest if it came within about 0.6 eV of the hops. Every energy here is DFT's, but which sites a saddle joins, and the stability of each point in other directions, rest on that corrected potential.", "left_out": "The energies have no zero-point or thermal part, and no spin–orbit coupling. The cell is neutral, and the surface has no defects but those named."}, "known_errors": ["No measurement on a strained, capped, alloyed or partly covered metal was compared. Against 87 measured barriers on flat faces, mostly of metals, r²SCAN+rVV10's median error is 26% (0.08 eV), more often too high than too low, which misses our mark of 20%. Between cases that share an adatom or a substrate and differ by over 0.1 eV, it has the right order in 169 of 186 pairs, with a mean error of 47% of the mean difference. The measurements have errors too, and those of different laboratories sometimes differ severalfold. On the 67 that all three have, the median errors are 25% in r²SCAN+rVV10, 26% in PBEsol and 19% in RPBE.", "Against 26 measured adsorption energies of metal atoms, nearly all on metals, r²SCAN+rVV10's median error is 26% (0.53 eV; always guessing the measured median gives 15%), and it binds too strongly in 21. That misses our mark of 10%.", "A harder search from other starts, begun on another potential, was made for 24 random cases of this sort. It changed none of 31 barriers by over 0.03 eV, and 2 more had a value in only one of the searches. Rearranged structures are only met by chance, and it met one over 0.1 eV below the usual search's lowest in 1 of those cases. In one its lowest site was 1.6 eV (20%) higher.", "In 15 random cases on flat metals, two more layers with a finer k-mesh and more vacuum changed barriers by a mean of 0.01 eV (2% of their mean size) and at most 0.03 eV, and adsorption energies by a mean of 0.04 eV (1% or less of their mean size) and at most 0.14 eV. In 1 case the larger cell gave no barrier. In one more the two cells' lowest sites were unlike structures, 2.8 eV apart.", "In 11 random cases on flat metals, a wider cell changed barriers by a mean of 0.01 eV (3% of their mean size) and at most 0.07 eV, and adsorption energies by a mean of 0.04 eV (1% of their mean size) and at most 0.11 eV. In one more the two cells' lowest sites were unlike structures, 1.1 eV apart."], "meanings": "An adsorption energy is from the clean slab and the free atom, and is negative where the atom binds. A barrier for hopping is the highest saddle on the lowest route that was found from the adatom's lowest site to a copy of it, less that site's energy. A structure counts as rearranged, and not as a site, if an atom of the slab has left its place, or if the adatom lies over 2 Å below where it would touch the slab from above (by covalent radii). In an exchange the adatom takes a surface atom's place, and that atom becomes the adatom. Its barrier also counts from the lowest site.", "doubts": ["Some of these results are doubtful; see the notes after them."], "energies_eV": {"barrier for hopping, in the easiest direction": {"r²SCAN+rVV10": 0.096, "PBEsol": 0.089, "RPBE": 0.158}, "barrier for exchange with a surface atom": {"r²SCAN+rVV10": 0.706, "PBEsol": 0.572, "RPBE": 0.512}, "adsorption energy": {"r²SCAN+rVV10": -2.556, "PBEsol": -3.615, "RPBE": -2.632}, "energy after an exchange, from the adatom's lowest site": {"r²SCAN+rVV10": -2.843}}, "agreement_between_methods": ["The barrier for hopping spans 0.069 eV among these 3 methods, or 60% of their mean size.", "The adsorption energy spans 1.059 eV among these 3 methods, or 36% of their mean size.", "Of the easiest hop and exchange, the easiest hop is lower in r²SCAN+rVV10, PBEsol and RPBE.", "They agree on the sign of each energy that more than one of them gives."], "rates_per_second": {"about": "At 25, 100, 250 and 400 °C, for crossing one copy of that saddle from the site that its barrier counts from, by transition-state theory with no tunnelling or recrossing. Every method takes r²SCAN+rVV10's prefactors, which treat the adatom alone, on a held slab, as a quantum harmonic oscillator. The prefactors haven't been checked against measurements, and an error of 0.1 eV in a barrier changes a rate 49-fold at 25 °C and 5.6-fold at 400 °C.", "hopping, in the easiest direction": {"prefactor": "3.4e12, 3.3e12, 3.3e12, 3.3e12 (from vibrations of 2.3, 3.5 and 4.2 THz at the site, and 2.5 and 4.1 THz across the saddle)", "note": "The barrier is under 3 kT from 100 °C in r²SCAN+rVV10 and PBEsol, and from 400 °C in RPBE. The motion is then no longer by separate hops, and the rate is only a scale.", "r²SCAN+rVV10": "8.0e10, 1.7e11, 4.0e11, 6.4e11", "PBEsol": "1.1e11, 2.1e11, 4.6e11, 7.2e11", "RPBE": "7.2e9, 2.5e10, 1.0e11, 2.2e11", "fastest_over_slowest": "15, 8.5, 4.6, 3.3"}, "exchange with a surface atom": {"prefactor": "3.4e12, 3.3e12, 3.3e12, 3.3e12 (assumed to be that for hopping in the easiest direction, so these rates may be tenfold off or more)", "r²SCAN+rVV10": "3.9e0, 9.7e2, 5.3e5, 1.7e7", "PBEsol": "7.2e2, 6.3e4, 1.0e7, 1.7e8", "RPBE": "7.4e3, 4.1e5, 3.9e7, 4.9e8", "fastest_over_slowest": "1.9e3, 4.2e2, 74, 28"}}, "routes_in_r²SCAN+rVV10": {"barrier for hopping, in the easiest direction": "Routes of this height span the whole plane. On the corrected potential one of them has 2 moves, of 1.6 and 1.2 Å, and advances by (-1.4, -2.4) Å.", "barrier for exchange with a surface atom": "On the corrected potential the Al atom that is pushed out ends 2.3 Å from where the adatom was."}, "sites_and_saddles_in_r²SCAN+rVV10": {"lowest site": {"place": "a bridge", "nearest_neighbours_A": "2 Al at 2.50, 1 Al at 2.72, 1 Al at 2.80", "height_over_the_clean_slab's_outermost_atom_A": 1.78, "most_displaced_atom_of_the_slab": "Al, by 0.31 Å", "adatom's_Hirshfeld_moment_muB": 2.86, "cell's_moment_muB": 2.99, "change_in_the_work_function_eV": -0.42, "atoms_around_the_adatom_A": "Mo 0.00 0.00 0.00; Al 0.69 -1.40 -1.95; Al -0.87 1.30 -1.95; Al 1.92 1.11 -1.58; Al -2.05 -1.18 -1.51; Al 3.44 -1.29 -1.77; Al 0.61 3.62 -1.77; Al -0.79 -3.70 -1.78; Al -3.60 1.17 -1.78"}, "saddle of the hop": {"energy_over_the_lowest_site_eV": 0.096, "place": "an fcc hollow (above no atom of the second layer)", "nearest_neighbours_A": "1 Al at 2.58, 2 Al at 2.60", "height_over_the_clean_slab's_outermost_atom_A": 1.94, "most_displaced_atom_of_the_slab": "Al, by 0.12 Å", "adatom's_Hirshfeld_moment_muB": 3.51, "cell's_moment_muB": 3.68, "change_in_the_work_function_eV": -0.47, "adatom's_rough_share_of_the_motion_along_the_path": 0.65, "atoms_around_the_adatom_A": "Mo 0.00 0.00 0.00; Al 1.39 -0.80 -2.02; Al -0.08 1.71 -1.96; Al -1.52 -0.78 -1.96; Al -0.07 -3.15 -1.89; Al 2.70 1.64 -1.89; Al -2.86 1.65 -1.91"}, "saddle of the exchange": {"energy_over_the_lowest_site_eV": 0.706, "nearest_neighbours_A": "2 Al at 2.46, 1 Al at 2.55, 1 Al at 2.81", "height_over_the_clean_slab's_outermost_atom_A": 1.64, "most_displaced_atom_of_the_slab": "Al, by 1.65 Å, with its neighbours 1 Mo at 2.46, 1 Al at 2.55 Å", "adatom's_Hirshfeld_moment_muB": 2.24, "cell's_moment_muB": 2.26, "change_in_the_work_function_eV": -0.22, "adatom's_rough_share_of_the_motion_along_the_path": 0.28, "atoms_around_the_adatom_A": "Mo 0.00 0.00 0.00; Al -1.89 1.55 -0.27; Al 0.32 -1.58 -1.87; Al 1.66 0.96 -1.67; Al -2.25 -1.04 -1.30; Al 0.10 3.22 -1.50; Al 3.06 -1.45 -1.57; Al 0.18 0.19 -4.01"}, "end of the exchange": {"energy_over_the_lowest_site_eV": -2.843, "nearest_neighbours_A": "1 Al at 2.48, 1 Al at 2.69, 2 Al at 2.70, 4 Al at 2.74, 1 Al at 2.77, 1 Al at 2.78", "height_over_the_clean_slab's_outermost_atom_A": -0.17, "most_displaced_atom_of_the_slab": "Al, by 2.32 Å, with its neighbours 1 Mo at 2.48 Å", "place": "in the place of the atom that it pushed out", "adatom's_Hirshfeld_moment_muB": 0.19, "cell's_moment_muB": 0.53, "change_in_the_work_function_eV": -0.08, "atoms_around_the_adatom_A": "Mo 0.00 0.00 0.00; Al 0.12 -0.94 2.29; Al 0.00 1.59 -2.18; Al 1.38 -0.82 -2.17; Al -1.38 -0.82 -2.17; Al -1.37 2.36 0.18; Al 1.37 2.36 0.18; Al 2.73 0.00 0.17; Al -2.73 0.00 0.17; Al -1.38 -2.40 0.15; Al 1.38 -2.41 0.14; Al -2.80 1.61 -2.20; Al 2.80 1.61 -2.19; Al 0.00 -3.26 -2.19"}}, "in_the_other_searches": {"PBEsol": {"lowest site": {"place": "0.5 Å from an hcp hollow (above an atom of the second layer)", "nearest_neighbours_A": "1 Al at 2.36, 2 Al at 2.49", "size_of_the_adatom's_moment_muB": 0.0}, "saddle of the easiest hop": {"nearest_neighbours_A": "1 Al at 2.36, 2 Al at 2.51, 2 Al at 2.80", "size_of_the_adatom's_moment_muB": 0.0}}, "RPBE": {"lowest site": {"place": "a bridge", "nearest_neighbours_A": "2 Al at 2.46, 1 Al at 2.63, 1 Al at 2.74", "size_of_the_adatom's_moment_muB": 1.51}, "saddle of the easiest hop": {"place": "0.6 Å from a bridge", "nearest_neighbours_A": "1 Al at 2.40, 1 Al at 2.56, 1 Al at 2.61, 1 Al at 2.82", "size_of_the_adatom's_moment_muB": 1.45}}}, "clean_surface": {"work_function_eV": {"r²SCAN+rVV10": 4.22, "PBEsol": 4.18, "RPBE": 4.03}}, "free_atom": {"moment_muB": {"r²SCAN+rVV10": 6.0, "PBEsol": 6.0, "RPBE": 6.0}}, "notes_on_the_results": {"doubts": ["The search in PBEsol ended with a site or path that DFT hadn't converged and that might change a barrier.", "r²SCAN+rVV10 converged on a lower minimum than the one given, which the search's last paths don't include, so it may have missed a lower site.", "The methods give the adatom unlike spins at its lowest site, with 2.9 μB in r²SCAN+rVV10, 0.0 μB in PBEsol and 1.5 μB in RPBE."]}, "run_times": ["r²SCAN+rVV10 relaxation of a bulk metal in the DFT code (1 atoms): 7 s on 8 vCPUs (AMD EPYC).", "r²SCAN+rVV10 relaxation of a clean slab (64 atoms): 66 s on 16 vCPUs (AMD EPYC).", "search for sites and paths on the learned potential PET-MAD-S v1.6.0 (65 atoms): 254 s on 8 vCPUs (Intel Xeon).", "r²SCAN+rVV10 single points that steer the search in the DFT code, 8 runs (65 atoms): 11 to 17 s each on one H100.", "search for sites and paths on the learned potential PET-MAD-S v1.6.0, corrected to the DFT points so far, 2 runs (65 atoms): 213 to 360 s each on 8 vCPUs (AMD EPYC, Intel Xeon).", "r²SCAN+rVV10 points that settle a minimum, and its search for lower states, in the DFT code, 4 runs (65 atoms): 38 to 48 s each on one H100.", "r²SCAN+rVV10 points that settle a saddle, and its search for lower states, in the DFT code, 3 runs (65 atoms): 37 to 86 s each on one H100.", "search for sites and paths on the learned potential PET-OMat-S v1.0.0, corrected to the DFT points so far, 9 runs (65 atoms): 131 to 554 s each on 8 vCPUs (AMD EPYC, Intel Xeon).", "r²SCAN+rVV10 single point of a clean slab, with the search for lower states, in the DFT code (64 atoms): 95 s on 16 vCPUs (AMD EPYC).", "r²SCAN+rVV10 states of a free atom in the DFT code (1 atoms): 25 s on 8 vCPUs (AMD EPYC).", "r²SCAN+rVV10 single points for the adatom's vibrations in the DFT code, 2 runs (65 atoms): 23 s each on one H100.", "PBEsol relaxation of a bulk metal in the DFT code (1 atoms): 5 s on 8 vCPUs (AMD EPYC).", "PBEsol relaxation of a clean slab, 2 runs (64 atoms): 21 to 75 s each on 16 vCPUs (AMD EPYC 9755, Intel Xeon).", "PBEsol single point of a clean slab, with the search for lower states, in the DFT code (64 atoms): 82 s on 16 vCPUs (AMD EPYC 9755).", "PBEsol states of a free atom in the DFT code (1 atoms): 10 s on 8 vCPUs (AMD EPYC).", "PBEsol points that settle a minimum, and its search for lower states, in the DFT code, 3 runs (65 atoms): 23 to 61 s each on one H100.", "PBEsol points that settle a saddle, and its search for lower states, in the DFT code, 7 runs (65 atoms): 26 to 99 s each on one H100.", "PBEsol single points that steer the search in the DFT code, 5 runs (65 atoms): 9 to 15 s each on one H100.", "RPBE relaxation of a bulk metal in the DFT code (1 atoms): 6 s on 8 vCPUs (AMD EPYC).", "RPBE relaxation of a clean slab, 2 runs (64 atoms): 14 to 60 s each on 16 vCPUs (AMD EPYC, AMD EPYC 9755).", "RPBE single point of a clean slab, with the search for lower states, in the DFT code (64 atoms): 136 s on 16 vCPUs (AMD EPYC 9755).", "RPBE states of a free atom in the DFT code (1 atoms): 9 s on 8 vCPUs (AMD EPYC).", "RPBE points that settle a minimum, and its search for lower states, in the DFT code, 3 runs (65 atoms): 23 to 41 s each on one H100.", "RPBE points that settle a saddle, and its search for lower states, in the DFT code, 3 runs (65 atoms): 33 to 36 s each on one H100.", "RPBE single points that steer the search in the DFT code, 2 runs (65 atoms): 12 to 13 s each on one H100."]}